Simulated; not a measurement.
{"formula": "PuS3", "space_group": "P2_1/m", "property": "Bader charges", "method": {"name": "r²SCAN+rVV10, with Bader's analysis of the density", "program": "our DFT code", "known_error": "In our tests on over 100 crystals, our DFT code's and VASP's mean charges of an element differed by 0.01 e in the median, and by about 0.3 e at most, in perchlorates, where our DFT code's match a calculation with all the electrons."}, "notes": ["Sites are numbered by element in the order of the structure's list, and are given only where an element's atoms differ by 0.05 e or more.", "A Bader charge is not an oxidation state: in a salt it's usually smaller, and in an alloy it also counts how the atoms share the space.", "Our own script averages the atoms' charges, and gives any maximum of the density on a bond between two like atoms of a non-metal or metalloid to those atoms.", "The values leave out spin–orbit coupling.", "The remaining notes are on the crystal's structure and ground state.", "A partly filled 5f shell has several states in r²SCAN, and a calculation can end in one that is up to 0.1 eV per atom above the lowest, with another gap and another ranking of the magnetic orders.", "r²SCAN puts the filled 5f levels of plutonium too high and the empty ones too low, so the real gap may be much wider than r²SCAN's.", "r²SCAN+rVV10 can choose the wrong magnetic order, or give one to a crystal that really has none."], "caution": "The crystal's structure or ground state is in some doubt; see the notes after the results.", "structure": {"cell": {"a": 5.405, "b": 3.972, "c": 8.829, "beta": 97.57}, "sites": [["Pu", "2e", 0.2186, 0.25, 0.3508], ["S", "2e", 0.0164, 0.25, 0.83], ["S", "2e", 0.6391, 0.25, 0.838], ["S", "2e", 0.734, 0.25, 0.4276]], "relaxed_in": "r²SCAN+rVV10", "starting_structure": "a calculated one from the Alexandria database"}, "values": {"mean_charges_e": {"Pu": 1.93, "S": -0.64}, "charges_of_unlike_sites_e": {"S1": -0.43, "S2": -0.43, "S3": -1.07}, "mean_basin_volumes_Å3": {"Pu": 18.0, "S": 25.3}}, "ground_state": {"method": "r²SCAN+rVV10", "program": "our DFT code", "energy_above_hull_meV_per_atom": 7, "magnetic_order": "ferromagnetic", "kind_of_order_is_decided_in_this_method": false}, "notes_on_the_results": {"notes": ["The remaining notes are on the crystal's structure and ground state.", "The ground state's moments on plutonium are the spins alone, without the orbital moments that spin–orbit coupling brings. The real moments on plutonium, and their order, may be quite different, or they may vanish.", "The magnetic order is undecided, since an order that lay near or below parallel spins in rougher runs has no final run on this structure.", "A distortion to a lower symmetry shifts atoms by up to 0.03 Å, which is averaged out in the structure that is given."]}, "run_times": {"this_property": ["Our DFT code, r²SCAN+rVV10 single point with Bader charges (32 atoms, 144 k-points, spin-polarised): 18 min on 16 vCPUs (Intel Xeon)."]}}